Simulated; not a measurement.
{"formula": "ScFeC2", "space_group": "P4/nmm", "property": "Raman spectrum", "method": {"name": "harmonic modes at Γ, from force constants by displacements in r²SCAN", "program": "The DFT code, with our own scripts for the modes and their symmetries", "known_error": "In our tests on 8 metals, half of 23 measured Raman lines were met within 2.1%, but three were 13 to 15% off."}, "notes": ["Only a few kinds of bond are examined in naming a mode's motion, so it may also stretch others.", "The lines' areas aren't calculated.", "Scattering by magnons is left out.", "The k-points can move a metal's low modes far: in our tests a denser mesh raised one by half in one metal, and made a large imaginary one real in another.", "The remaining notes are on the crystal's structure and ground state.", "r²SCAN puts the magnetic metals Cr, Fe and Co too low in energy beside many of their compounds, so one that has been made can seem unstable, most of all where that element is among its competing phases.", "r²SCAN can give a metal moments that are too large, or that the real one lacks, and can choose the wrong order."], "caution": "Some of these results are doubtful; see the notes after them.", "values": {"lines_allowed_by_symmetry": 8, "strongest_line_cm-1": null, "strongest_line_percent_of_area": null, "strongest_line_efficiency_1e-9_per_cm_per_sr": null, "total_efficiency_1e-9_per_cm_per_sr": null, "lines": [{"frequency_cm-1": 202, "symmetry": "Eg", "kinetic_energy_and_motion": "Sc 87%"}, {"frequency_cm-1": 249, "symmetry": "B1g", "kinetic_energy_and_motion": "Fe 100%"}, {"frequency_cm-1": 278, "symmetry": "A1g", "kinetic_energy_and_motion": "Sc 96%"}, {"frequency_cm-1": 322, "symmetry": "Eg", "kinetic_energy_and_motion": "Fe 58%, C 37%"}, {"frequency_cm-1": 409, "symmetry": "Eg", "kinetic_energy_and_motion": "C 55%, Fe 42%; stretches Fe–C"}, {"frequency_cm-1": 464, "symmetry": "A1g", "kinetic_energy_and_motion": "C 96%; shifts C₂ groups"}, {"frequency_cm-1": 508, "symmetry": "Eg", "kinetic_energy_and_motion": "C 96%; turns C₂ groups"}, {"frequency_cm-1": 1272, "symmetry": "A1g", "kinetic_energy_and_motion": "C 100%; stretches C–C"}], "optical_modes_by_where_symmetry_allows_them": {"Raman": "3A1g + B1g + 4Eg", "infrared": "3A2u + 3Eu"}}, "structure": {"origin_choice": 2, "cell": {"a": 3.328, "c": 7.491}, "sites": [["Sc", "2c", 0.25, 0.25, 0.3484], ["Fe", "2a", 0.75, 0.25, 0], ["C", "2c", 0.25, 0.25, 0.6421], ["C", "2c", 0.25, 0.25, 0.8266]], "relaxed_in": "r²SCAN", "starting_structure": "a calculated one from the Materials Project"}, "ground_state": {"method": "r²SCAN", "program": "dft", "energy_above_hull_meV_per_atom": 39, "magnetic_order": "antiferromagnetic"}, "notes_on_the_results": {"notes": ["In r²SCAN the crystal has no gap, so any laser would be in resonance.", "A separate calculation of its harmonic spectrum, by frozen waves, found no imaginary mode at its own wavevectors.", "The remaining notes are on the crystal's structure and ground state.", "Learned potentials relaxed some other structures of this formula and put them higher, and DFT didn't calculate them, so one may still be lower."]}, "run_times": {"this_property": ["r²SCAN finite-difference Γ-point phonons with their ground state (16 atoms, 512 k-points, spin-polarised): 12 min on 16 vCPUs (AMD EPYC)."]}}